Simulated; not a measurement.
{"formula": "YMg6Ni6", "space_group": "Immm", "property": "electric field gradients and quadrupole couplings", "method": {"name": "r²SCAN", "program": "our DFT code", "known_error": "In our tests on 74 crystals, 83 quadrupole couplings of various elements lay typically 10% from the measured ones, and within 25% four times in five, though small ones can be far off."}, "notes": ["The gradients are for atoms at rest. Vzz is the tensor's principal value of largest size. A coupling is the size of eQVzz/h, for the isotope's tabulated quadrupole moment Q (Stone, IAEA, INDC(NDS)-0833, 2021). A site's number counts its element's sites in the structure's order."], "caution": "Some of these results are doubtful; see the notes after them.", "values": {"sites": {"Y": {"Vzz_1e21_V_per_m2": -0.82, "asymmetry": 0.82}, "Mg1": {"Vzz_1e21_V_per_m2": 2.32, "asymmetry": 0.09, "Vzz_axis": "along b (along its bonds to Mg and Y)", "isotope": "25Mg", "quadrupole_coupling_size_MHz": 11.2, "highest_NQR_line_MHz": 3.35}, "Mg2": {"Vzz_1e21_V_per_m2": -1.74, "asymmetry": 0.06, "Vzz_axis": "along b", "isotope": "25Mg", "quadrupole_coupling_size_MHz": 8.38, "highest_NQR_line_MHz": 2.51}, "Mg3": {"Vzz_1e21_V_per_m2": -2.22, "asymmetry": 0.1, "Vzz_axis": "along b", "isotope": "25Mg", "quadrupole_coupling_size_MHz": 10.7, "highest_NQR_line_MHz": 3.19}, "Ni1": {"Vzz_1e21_V_per_m2": -3.3, "asymmetry": 0.4, "isotope": "61Ni", "quadrupole_coupling_size_MHz": 12.9, "highest_NQR_line_MHz": 6.63}, "Ni2": {"Vzz_1e21_V_per_m2": -3.39, "asymmetry": 0.73, "isotope": "61Ni", "quadrupole_coupling_size_MHz": 13.3, "highest_NQR_line_MHz": 7.2}}}, "structure": {"cell": {"a": 5.083, "b": 8.719, "c": 8.937}, "sites": [["Y", "2a", 0, 0, 0], ["Mg", "4g", 0, 0.3343, 0], ["Mg", "4i", 0, 0, 0.3471], ["Mg", "4j", 0.5, 0, 0.1904], ["Ni", "4h", 0, 0.2697, 0.5], ["Ni", "8k", 0.25, 0.25, 0.25]], "relaxed_in": "r²SCAN", "starting_structure": "a calculated one from the Alexandria database"}, "ground_state": {"method": "r²SCAN", "program": "our DFT code", "energy_above_hull_meV_per_atom": 82, "magnetic_order": "none"}, "notes_on_the_results": {"notes": ["The gradient at Ni1 and Ni2 is less sure than the known error says. In our repeats of gradients over 0.3 × 10²¹ V/m² that passed our other checks, our DFT code's and VASP's sizes differed by over a quarter at 17 of 48 sites of Ni and 12 of 44 of Ir, against 4% of all others.", "At Y, Ni1 and Ni2, a coarser mesh of k-points may change the gradient by up to a quarter, or by 0.04 × 10²¹ V/m² where it is small.", "Where the asymmetry is near 1, Vzz's sign and axis say little."]}, "run_times": {"this_property": ["Our DFT code, r²SCAN single point with electric field gradients, 2 runs (13 atoms): 18 s (500 k-points) and 33 s (1,215 k-points) on 16 vCPUs (Intel Xeon)."]}}